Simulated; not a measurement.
{"material": "amorphous Si₅₀B₄₀P₁₀ oxide", "nominal_atomic_percent": {"B": 14.04, "O": 64.91, "P": 3.51, "Si": 17.54}, "how_its_cells_were_made": "The learned potential PET-MAD-S 1.6 cooled 6 melts of about 101 atoms (starting temperature 4000 to 4500 K) at 110 to 120 K/ps, with its pressure corrected to DFT's, to 45% of their starting temperature, and then to 300 K in a few ps. VASP, in r²SCAN+rVV10 without spin, then relaxed each glass's atoms and volume at 0 K. Springs kept the hot anions from pairing. So fast a quench leaves more disorder than a real glass has, and the composition may really crystallise or unmix.", "caution": "Some of these results are doubtful; see the notes after them.", "cells": 6, "density": {"method": "The volume that VASP's r²SCAN+rVV10 gave after the learned potential's quench.", "known_error": "It was 4% from the measured density (root mean square) in 45 oxide glasses and dense films.", "g_per_cm3": 2.11}, "thermal_conductivity": {"method": "Calculated by the harmonic theory of Allen and Feldman, in r²SCAN+rVV10 without spin, by our plane-wave PAW DFT code. That relaxed each cell's atoms again at its volume, to 0.003 eV/Å, and found its force constants by perturbation theory, at 500 eV and Γ. They were interpolated to 4×4×4 wavevectors, with the long-ranged forces of the Born charges. A mode's diffusivity sums its couplings to the others by the heat flux, and we gave that sum's delta function a Gaussian's standard deviation of 1.7 meV, which is four spacings of the lower half of the modes. The modes have Bose–Einstein statistics, and the structure is frozen at every temperature. Anharmonicity, the long free paths of sound waves, any electrons' heat and a film's interfaces are left out.", "known_error": "It usually reads low, and it failed its check on films. For about 55 bulk oxide glasses at room temperature, it gave a median 0.8 of the measured value, and 0.65 to 1.1 for eight in ten. About a quarter of those were measured as diffusivities, which we multiplied by our own heat capacities. For 19 oxide and nitride films the median was 0.8 too, but that range was 0.5 to 1.6, and it predicted the changes between one laboratory's films no better than assuming none. In–Zn and In–Ga–Zn oxides read 0.45 to 0.75, and no oxide of Hf or Zr could be checked. Other temperatures are nearly unchecked, and the cold values can be much lower still, as Si₃N₄'s was at 100 K.", "numerical_tests": "In tests on three to fourteen oxide cells each, other k-points, a higher cutoff or HSE06 moved the value at 300 K by under 2%. Twice the atoms moved Al₂O₃'s by 2%, and SiO₂'s by −1 ± 8%. VASP's force constants, with our own sum, agreed within 3% in two cells.", "at_300_k_w_per_m_k": 0.716, "its_standard_error_over_the_cells": 0.01, "by_cell_at_300_k_w_per_m_k": {"1": 0.75, "2": 0.755, "3": 0.702, "4": 0.693, "5": 0.675, "6": 0.724}, "thermal_diffusivity_at_300_k_mm2_per_s": 0.436, "by_temperature_w_per_m_k": {"100 K": 0.359, "150 K": 0.491, "200 K": 0.588, "250 K": 0.66, "300 K": 0.716, "400 K": 0.798, "500 K": 0.852, "600 K": 0.89}}, "minimum_thermal_conductivity": {"method": "Cahill and Pohl's formula, for comparison, with the speeds of sound from Voigt's averages of VASP's r²SCAN+rVV10 elastic constants. For those a learned potential proposed how the ions follow a strain.", "known_error": "For about 75 oxides and nitrides, the value at 300 K was a median 1.0 times the measured one, and 0.7 to 1.6 for eight in ten. Such cells' Young's moduli average about a fifth under the measured ones, so the speeds are probably a tenth low.", "longitudinal_and_transverse_speeds_km_per_s": [5.27, 3.12], "at_300_k_w_per_m_k": 0.98, "at_high_temperature_w_per_m_k": 1.1}, "thermodynamics": {"method": "Our harmonic sums over the same r²SCAN+rVV10 modes of our DFT code, at constant volume.", "known_error": "They weren't checked against measurements. They leave out anharmonicity, expansion, the glass transition and the configurational entropy.", "heat_capacity_j_per_g_k": {"100 K": 0.289, "150 K": 0.437, "200 K": 0.567, "250 K": 0.68, "300 K": 0.777, "400 K": 0.932, "500 K": 1.04, "600 K": 1.12}, "vibrational_entropy_at_300_k_j_per_k_and_mole_of_atoms": 13.9, "zero_point_energy_mev_per_atom": 114.0}, "vibrations": {"method": "Our sums over the same harmonic r²SCAN+rVV10 modes and Allen–Feldman diffusivities of our DFT code, with the cells pooled. A participation ratio is 1 where all atoms share a mode's energy equally.", "known_error": "They weren't checked against measurements. In four cells of various glasses, VASP's wavenumbers agreed within about 5 cm⁻¹ (root mean square). So small a cell describes the lowest band poorly, and overstates a localised mode's participation ratio.", "columns": ["per cent of the modes", "their mean diffusivity in mm²/s", "per cent of the conductivity at 300 K", "their mean participation ratio at Γ", "per cent of the infrared intensity at Γ, by the Born charges of every cell"], "by_wavenumber_per_cm": {"0 to 100": [7.6, 0.692, 21.4, 0.4, 0.0], "100 to 200": [10.7, 0.594, 25.0, 0.42, 0.1], "200 to 300": [9.5, 0.519, 18.0, 0.42, 0.5], "300 to 400": [10.7, 0.405, 14.1, 0.43, 2.0], "400 to 500": [10.3, 0.311, 9.1, 0.42, 6.5], "500 to 600": [6.1, 0.237, 3.5, 0.35, 3.2], "600 to 700": [7.4, 0.224, 3.2, 0.24, 3.3], "700 to 800": [5.8, 0.287, 2.6, 0.28, 4.0], "800 to 900": [4.7, 0.142, 0.8, 0.21, 4.8], "900 to 1000": [4.9, 0.107, 0.5, 0.15, 7.0], "1000 to 1100": [5.8, 0.149, 0.6, 0.14, 21.9], "1100 to 1200": [5.9, 0.217, 0.6, 0.18, 13.9], "1200 to 1300": [2.8, 0.112, 0.1, 0.1, 6.1], "1300 to 1400": [4.4, 0.222, 0.3, 0.12, 16.4], "1400 to 1500": [2.8, 0.325, 0.2, 0.11, 8.6], "1500 to 1600": [0.6, 0.105, 0.0, 0.04, 1.1], "2000 to 2100": [0.2, 0.009, 0.0, 0.02, 0.5]}}, "dielectric_response": {"method": "Perturbation theory in r²SCAN+rVV10 by our DFT code, on a shifted 2×2×2 mesh, with the ions' part from the harmonic modes at Γ. One soft mode can dominate that part in a cell, so these are medians over every cell.", "known_error": "These weren't themselves checked against measurements. In 356 oxide cells both constants were a median 2% above those of a method in VASP, whose static constant erred by about 25% against measured oxides. That one was 1.6 to 1.8 times too high for five of nine films with much La or Zr, and only 0.4 to 0.6 of the four highest measured constants, those of Nb₂O₅, SrTa₂O₆, LaLuO₃ and a bismuth borate.", "electronic_dielectric_constant": 2.16, "static_dielectric_constant": 3.72, "mean_born_charges_e": {"B": 2.23, "O": -1.55, "P": 3.44, "Si": 3.28}}, "notes_on_the_results": {"caution": ["In these cells, as last relaxed in r²SCAN+rVV10 by our DFT code, boron has only two neighbours within 2 Å at 3 of 85 sites. The learned potential's fast quench often leaves such atoms, which a real glass needn't have. In r²SCAN+rVV10, cells with them typically have a harmonic mode at 1,800 to 2,100 cm⁻¹, which cells without them lack."]}, "run_times": ["r²SCAN+rVV10 relaxation, perturbation theory with a field and Allen–Feldman sums in our DFT code, 6 runs (97 to 103 atoms): 358 to 452 s each on 16 vCPUs (AMD EPYC, Intel Xeon)."]}